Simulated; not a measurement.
{"series": "Co in silicides, on a metal's site", "what_changes": "the host", "about": "These values are gathered from the members' own records, and the series may have further members that aren't given here. A pair of members is compared in the methods that have both. The methods disagree on it if two put it in opposite orders, each by more than any stated margin, and it's otherwise too close to tell if one is within that margin. Signs are counted likewise. A percentage is null where the mean size is within the margin. Agreement between methods doesn't show that they're right.", "quantities": [{"quantity": "the solution energy from the guest's element, with the replaced atom going to its own pure element, in eV", "methods_and_checks": [{"for": ["C49 TiSi₂ (Ti site)", "TiSi (Ti site)", "TiSi₂ (Ti site)", "Ti₅Si₃ (Ti site)", "NiSi (Ni site)", "NiSi₂ (Ni site)", "Ni₂Si (Ni site)", "Ni₃Si (Ni site)", "ZrSi₂ (Zr site)", "NbSi₂ (Nb site)", "MoSi₂ (Mo site)", "Mo₃Si (Mo site)", "CsCl-type RuSi (Ru site)", "RhSi (Rh site)", "Pd₂Si (Pd site)", "TaSi₂ (Ta site)", "WSi₂ (W site)", "IrSi (Ir site)"], "about": "Calculated in the DFT code at 0 K, at r²SCAN's structures, which began from a learned potential's search. The other methods are single points. These solution energies haven't been checked against measurements."}, {"for": ["VSi₂ (V site)"], "about": "The other methods are single points. These solution energies haven't been checked against measurements."}], "members": [{"member": "C49 TiSi₂ (Ti site)", "r²SCAN": 2.72, "PBEsol": 2.37, "RPBE": 2.21, "optB86b-vdW": 2.33}, {"member": "TiSi (Ti site)", "r²SCAN": 2.66, "PBEsol": 2.31, "RPBE": 2.23, "optB86b-vdW": 2.3}, {"member": "TiSi₂ (Ti site)", "r²SCAN": 2.14, "PBEsol": 1.71, "RPBE": 1.7, "optB86b-vdW": 1.76}, {"member": "Ti₅Si₃ (Ti site)", "r²SCAN": 0.98, "PBEsol": 0.75, "RPBE": 0.81, "optB86b-vdW": 0.8}, {"member": "VSi₂ (V site)"}, {"member": "NiSi (Ni site)", "r²SCAN": -0.03, "PBEsol": -0.21, "RPBE": -0.17, "optB86b-vdW": -0.22}, {"member": "NiSi₂ (Ni site)", "r²SCAN": -0.62, "PBEsol": -0.72, "RPBE": -0.57, "optB86b-vdW": -0.65}, {"member": "Ni₂Si (Ni site)", "r²SCAN": 0.25, "PBEsol": 0.02, "RPBE": 0.07, "optB86b-vdW": 0.03}, {"member": "Ni₃Si (Ni site)", "r²SCAN": 0.39, "PBEsol": 0.34, "RPBE": 0.37, "optB86b-vdW": 0.35}, {"member": "ZrSi₂ (Zr site)", "r²SCAN": 3.2, "PBEsol": 2.95, "RPBE": 2.76, "optB86b-vdW": 2.89}, {"member": "NbSi₂ (Nb site)", "r²SCAN": 2.53, "PBEsol": 2.03, "RPBE": 2.03, "optB86b-vdW": 2.06}, {"member": "MoSi₂ (Mo site)", "note": "Its own record lists a doubt.", "r²SCAN": 2.04, "PBEsol": 1.83, "RPBE": 1.77, "optB86b-vdW": 1.81}, {"member": "Mo₃Si (Mo site)", "r²SCAN": 1.29, "PBEsol": 1.11, "RPBE": 1.06, "optB86b-vdW": 1.08}, {"member": "CsCl-type RuSi (Ru site)", "r²SCAN": 1.13, "PBEsol": 0.81, "optB86b-vdW": 0.84}, {"member": "RhSi (Rh site)", "r²SCAN": 1.02, "PBEsol": 0.76, "RPBE": 0.83, "optB86b-vdW": 0.76}, {"member": "Pd₂Si (Pd site)", "r²SCAN": 0.98, "PBEsol": 0.73, "RPBE": 0.7, "optB86b-vdW": 0.68}, {"member": "TaSi₂ (Ta site)", "r²SCAN": 2.34, "PBEsol": 1.88, "RPBE": 1.87, "optB86b-vdW": 1.9}, {"member": "WSi₂ (W site)", "note": "Its own record lists a doubt.", "r²SCAN": 1.7, "PBEsol": 1.53, "RPBE": 1.43, "optB86b-vdW": 1.48}, {"member": "IrSi (Ir site)", "r²SCAN": 0.58, "PBEsol": 0.32, "RPBE": 0.42, "optB86b-vdW": 0.35}]}, {"quantity": "the migration barrier of the guest and a vacancy as a pair, along the easiest direction, in eV"}, {"quantity": "the activation energy at a fixed concentration of vacancies, in eV"}, {"quantity": "the binding energy of the lowest pair of the guest and a vacancy, positive where they attract, in eV"}]}